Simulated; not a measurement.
{"formula": "Ga4SnO8", "space_group": "C2/m", "property": "surface energy and band edges", "of": {"face": "(2 0 -1)", "termination": "O, with Ga at 0.97 Å beneath it as cut"}, "method": {"name": "r²SCAN on a slab, with HSE06 for the band edges that are marked so", "program": "dft", "known_error": "In our tests on ten faces, ionisation energies were on average 0.4 eV off in HSE06 and 0.8 in r²SCAN, and up to 1.1 and 1.7 too low (MgO), and seven faces' affinities 0.3 and 0.4 eV off on average, and up to 0.9 and 1.2; the surface energy is untested."}, "notes": ["The band edges are the crystal's own, and leave out the face's states in the gap.", "The cut isn't flat, but goes round some atoms.", "The cut breaks 8.0 Ga–O (1.95 Å) bonds per nm², for the two new faces together.", "The slab is bare and stoichiometric. A learned potential (PET-OMat) chose its cut and starting positions, from which r²SCAN relaxed it, with its middle held. A reconstruction may have been missed.", "The values leave out spin–orbit coupling.", "The remaining notes are on the crystal's structure and ground state.", "The gap in r²SCAN is typically 20 to 30% too narrow, by our tests."], "structure": {"cell": {"a": 12.133, "b": 3.093, "c": 9.591, "beta": 123.43}, "sites": [["Ga", "4i", 0.2395, 0, 0.6335], ["Ga", "4i", 0.4649, 0, 0.2932], ["Sn", "2a", 0, 0, 0], ["O", "4i", 0.1037, 0, 0.6827], ["O", "4i", 0.172, 0, 0.2278], ["O", "4i", 0.3543, 0, 0.54], ["O", "4i", 0.4372, 0, 0.0834]], "relaxed_in": "r²SCAN", "starting_structure": "a calculated one from the Open Quantum Materials Database", "slab": {"atoms": 39, "thickness_A": 18.1, "surface_cell": {"a": 3.09, "b": 8.19, "gamma": 79.1}}}, "values": {"surface_energy_J_per_m2": 0.83, "ionisation_energy_eV": 8.98, "electron_affinity_eV": 6.07, "ionisation_energy_hse06_eV": 9.88, "electron_affinity_hse06_eV": 5.84, "gap_at_face_eV": 1.97, "filled_surface_states_above_valence_top_eV": 0.94, "tensile_surface_stress_averaged_over_directions_N_per_m": 1.6, "outer_atoms_move_out_from_slab_middle_A": {"O": 0.03}}, "ground_state": {"method": "r²SCAN", "program": "dft", "energy_above_hull_meV_per_atom": 10, "magnetic_order": "none"}, "run_times": {"this_property": ["The learned potential PET-OMat, first guess at the structure, which DFT may not use (13 atoms): 6 s on 4 vCPUs (AMD EPYC).", "The learned potential PET-OMat, screening and relaxations of candidate slabs, 3 runs (at most 128 atoms): from 2.1 min (1 face) to 15 min (14 faces) on 16 vCPUs (AMD EPYC), summing to 20 min.", "r²SCAN relaxation in a fixed cell, 6 runs (cell with vacuum): from 15 s (26 atoms, 12 k-points, 6 steps) to 1.8 min (156 atoms, 4 k-points, 6 steps) on 16 vCPUs (AMD EPYC), summing to 4.2 min.", "r²SCAN single point, 7 runs: from 11 s (13 atoms, 84 k-points) to 32 s (26 atoms, 28 k-points, cell with vacuum) on 4 vCPUs (AMD EPYC), summing to 2.4 min.", "r²SCAN single point, 5 runs (cell with vacuum): from 15 s (39 atoms, 21 k-points) to 73 s (156 atoms, 4 k-points) on 16 vCPUs (AMD EPYC), summing to 2.9 min.", "r²SCAN single point with band energies, 3 runs (cell with vacuum): from 28 s (39 atoms, 28 k-points, bands at 31 k-points) to 2.5 min (156 atoms, 4 k-points, bands at 14 k-points) on 16 vCPUs (AMD EPYC), summing to 3.5 min.", "r²SCAN single point with band energies, 2 runs (13 atoms, bands at 1 k-point): 8 s (54 k-points) and 10 s (81 k-points) on 4 vCPUs (AMD EPYC).", "HSE06 single point with band energies (13 atoms, 81 k-points, bands at 2 k-points): 20 s on 16 vCPUs (AMD EPYC).", "HSE06 single point, 2 runs (26 atoms, 8 k-points, cell with vacuum): 1.7 to 3.3 min each on 16 vCPUs (AMD EPYC).", "HSE06 single point (104 atoms, 4 k-points, cell with vacuum): 3.0 h on 32 vCPUs (AMD EPYC).", "Together these used 105 vCPU-hours.", "These runs were for 3 cuts of its faces together."]}}